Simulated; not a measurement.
{"formula": "SrHfO3", "space_group": "Imma", "property": "relaxed structure and formation energy", "method": {"name": "r²SCAN", "program": "dft", "known_error": "On oxides and halides in our tests, it missed measured formation enthalpies by 0.07 eV per atom and volumes by 1% on average. Its competing phases and elements may have used one too. Put on one zero, their energies agreed within 0.13 meV per atom in nine of ten, but about one magnetic run in fifty ended in another state."}, "notes": ["A learned potential took the relaxation's first steps, and DFT finished it. No distortion of lower symmetry was looked for, except any that an order of spins or orbitals brings, so the crystal may be unstable against one.", "The values with spin–orbit coupling rest on a further run, with no atom moved. All the others leave it out.", "The hull is built from a list of measured and predicted phases of these elements, in the same method. Most of those were relaxed by a learned potential and then loosely by DFT, which in a few left the potential's cell as it was.", "In our tests the cohesive energies of 22 transition metals missed by 0.4 eV per atom on average, and a compound carries its elements' errors in proportion.", "A label such as O1 counts that element's sites, in the structure's order.", "The formation energy is relative to fcc Sr (ferromagnetic in r²SCAN, unlike the real metal; the moments lower that metal by about 8 meV per Sr atom), hcp Hf and O₂ molecules.", "The gap in r²SCAN is typically 20 to 30% too narrow, by our tests."], "caution": "Some of these results are doubtful; see the notes after them.", "structure": {"cell": {"a": 5.791, "b": 8.135, "c": 5.809}, "sites": [["Sr", "4e", 0, 0.25, 0.4912], ["Hf", "4a", 0, 0, 0], ["O", "4e", 0, 0.25, 0.9233], ["O", "8g", 0.25, 0.0417, 0.25]], "relaxed_in": "r²SCAN", "before_relaxation": {"source": "a calculated one from the Materials Project", "space_group": "Imma", "cell": {"a": 5.769, "b": 8.118, "c": 5.793}, "sites": [["Sr", "4e", 0, 0.25, 0.4923], ["Hf", "4a", 0, 0, 0], ["O", "4e", 0, 0.25, 0.9272], ["O", "8g", 0.25, 0.0393, 0.25]]}}, "values": {"formation_energy_eV_per_atom": -3.648, "energy_above_hull_meV_per_atom": 0, "cohesive_energy_eV_per_atom": 6.98, "band_gap_eV": 4.62, "gap_is_direct": false, "least_direct_gap_eV": 4.66, "density_g_per_cm3": 7.63, "volume_Å3_per_atom": 13.68, "magnetic_order": "none", "formation_energy_with_spin_orbit_eV_per_atom": -3.646, "band_gap_with_spin_orbit_eV": 4.58, "least_direct_gap_with_spin_orbit_eV": 4.58, "dimensions_of_bonding": 3, "is_polar": false, "nearest_neighbours_Å": {"Hf–O": 2.08, "Sr–O": 2.51}, "neighbours": {"Sr": "11 O at 2.51 to 3.16 Å [1 more O at 3.30 Å]", "Hf": "6 O at 2.08 Å [HfO₆ octahedron]", "O1": "2 Hf at 2.08 Å (155° apart) and 3 Sr (1 at 2.51 and 2 at 2.94 Å)", "O2": "2 Hf at 2.08 Å (161° apart) and 4 Sr (2 at 2.63 and 2 at 3.16 Å)"}, "shortest_distances_of_other_pairs_Å": {"Sr–Hf": 3.5}, "lowest_mixture_of_other_formulas": [{"formula": "Sr4Hf3O10", "space_group": "Cmce", "share_of_atoms": 0.773, "formation_energy_eV_per_atom": -3.562, "structure_is_from": "the Materials Project"}, {"formula": "Sr2Hf7O16", "space_group": "R-3", "share_of_atoms": 0.227, "formation_energy_eV_per_atom": -3.738, "structure_is_from": "the Materials Project"}], "energy_above_that_mixture_meV_per_atom": -46}, "measured": ["Measured on SrHfO3 (cubic perovskite, Pm-3m): band gap 6.1 eV.", "Measured on SrHfO3 (Pnma): band gap 6.1 eV (film, spectroscopic ellipsometry).", "Measured on SrHfO3 (orthorhombic perovskite, Pnma): density 7.6 g/cm³.", "Measured on SrHfO3 (perovskite): density 7.74 g/cm³ (from unit-cell volume).", "Measured on SrHfO3 (monoclinic): formation enthalpy -1827 kJ/mol, or -3.787 eV/atom.", "Measured on SrHfO3 (Pnma): formation enthalpy -1784 kJ/mol, or -3.697 eV/atom (298 K, Kubaschewski's thermochemical tables).", "Measured on SrHfO3 (Pnma): formation enthalpy -1784 kJ/mol (298 K, Kubaschewski's thermochemical tables)."], "notes_on_the_results": {"notes": ["Through its 11 O, Sr shares faces with 4 Sr and 6 Hf, edges with 2 Sr and 2 Hf, and corners with 10 Sr. Through its 6 O, Hf shares faces with 6 Sr, edges with 2 Sr, and corners with 6 Hf (Hf–O–Hf 155 to 161°).", "Another structure of this formula, one from the Materials Project in space group Pnma, lies 3 meV per atom below the crystal, which counts as a tie, and has nearly the same volume.", "No moments survive from a start with parallel spins.", "The band gap is indirect, from the zone-boundary point k = (0, 1, 0) to Γ. The least direct gap lies at Γ. Here k is in the reciprocal axes of the conventional cell."]}, "run_times": {"relaxation_and_ground_state": ["The learned potential PET-MAD, first guess at the structure, which DFT may not use (10 atoms): 10 s on 4 vCPUs (AMD EPYC).", "r²SCAN single point, 3 runs (10 atoms): from 6 s (48 k-points) to 13 s (300 k-points) on 4 vCPUs (AMD EPYC), summing to 29 s.", "r²SCAN relaxation (10 atoms, 4×4×4 k-mesh, 4 steps): 9 s on 4 vCPUs (AMD EPYC).", "r²SCAN single point with band energies, 2 runs (10 atoms, 4×4×4 k-mesh): 11 s (bands at 31 k-points) and 16 s (bands at 92 k-points) on 4 vCPUs (AMD EPYC).", "r²SCAN+SOC single point with band energies (10 atoms, 48 k-points, bands at 9 k-points): 15 s on 4 vCPUs (AMD EPYC).", "Together these used 6.0 vCPU-minutes."]}}